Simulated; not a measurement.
{"formula": "PdGeF6", "space_group": "R-3", "property": "band gap", "method": {"name": "HSE06, without phonons or spin–orbit coupling", "program": "dft", "known_error": "In our one test on a magnet of a 4d or 5d metal HSE06's gap was about 2 eV wider than the measured one, and in 44 magnetic insulators of 3d metals it missed by 0.7 eV on average."}, "notes": ["Whether the gap is direct is judged in the zone of the magnetic cell, which is twice as large as the crystal's primitive cell and folds its bands.", "Excitations within a partly filled d shell can absorb light far below this gap.", "The remaining notes are on the crystal's structure and ground state.", "r²SCAN can choose the wrong magnetic order, or give one to a crystal that really has none."], "structure": {"cell": {"a": 5.009, "c": 13.786}, "sites": [["Pd", "3a", 0, 0, 0], ["Ge", "3b", 0, 0, 0.5], ["F", "18f", -0.0012, 0.2935, 0.5754]], "relaxed_in": "r²SCAN", "starting_structure": "a calculated one, made by putting other elements into a structure from the Materials Project or the Crystallography Open Database and relaxing it with the learned potential PET-OMat"}, "values": {"band_gap_eV": 4.33, "gap_type": "indirect", "least_direct_gap_eV": 4.36}, "ground_state": {"method": "r²SCAN", "program": "dft", "energy_above_hull_meV_per_atom": 0, "band_gap_eV": 2.52, "magnetic_order": "antiferromagnetic"}, "run_times": {"this_property": ["HSE06 single point (16 atoms, 32 k-points, spin-polarised): 16 s on 16 vCPUs (AMD EPYC)."]}}